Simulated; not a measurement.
{"formula": "Rb2SrYbAs2", "space_group": "P-4m2", "property": "refractive index and optical absorption", "method": {"name": "r²SCAN+rVV10 by independent particles, moved to HSE06's gap, without excitons, local fields, phonons or spin–orbit coupling", "program": "dft"}, "notes": ["The remaining notes are on the crystal's structure and ground state.", "r²SCAN binds trivalent Yb too weakly, by about 0.6 eV for each Yb atom beyond its usual error, and divalent YbCl₂ by 0.4, in our tests against measurement.", "r²SCAN puts ytterbium's filled 4f states too high, so the real gap may be much wider than r²SCAN's.", "With spin–orbit coupling a gap in r²SCAN+rVV10 is usually too narrow, so it needn't be nearer the real one than the gap without."], "caution": "Some of these results are doubtful; see the notes after them.", "values": {"refractive_index_at_589_nm": null, "onset_of_direct_absorption_at_1_per_μm_eV": null}, "structure": {"cell": {"a": 5.232, "c": 7.964}, "sites": [["Rb", "2g", 0, 0.5, 0.377], ["Sr", "1a", 0, 0, 0], ["Yb", "1b", 0.5, 0.5, 0], ["As", "2g", 0, 0.5, 0.8103]], "relaxed_in": "r²SCAN+rVV10", "starting_structure": "a calculated one from the Open Quantum Materials Database"}, "ground_state": {"method": "r²SCAN+rVV10", "program": "dft", "energy_above_hull_meV_per_atom": 53, "magnetic_order": "none"}, "notes_on_the_results": {"notes": ["The unshifted direct gap is under 0.15 eV. The dipoles grow as one over that gap, and a shift doesn't shrink them, so the absorption near the edge can be far too high. So none of the figures in these notes is given as a value.", "Optical spectrum by independent particles, in the DFT code with r²SCAN+rVV10, without excitons, local fields, phonons or spin–orbit coupling. Every transition is moved up by 1.31 eV, which makes the least direct gap 1.43 eV, as in HSE06. The band gap in HSE06 is 1.32 eV, and without phonons nothing is absorbed between the two.", "The transition across r²SCAN+rVV10's least direct gap, at Γ, is forbidden or nearly so: its Kane energy 2|p|²/m is under 0.01 eV. The first one at that point whose mean Kane energy is 1 eV or more lies 2.17 eV higher.", "Averaged over polarisations, absorption reaches 1 per μm (10⁴ cm⁻¹) at 1.45 eV, which is 0.13 eV above the band gap of 1.32 eV, and 10 per μm at 1.72 eV. At 589 nm (2.10 eV) it is 9.8 per μm.", "Some polarisation reaches 1 per μm at 1.44 eV, and at 1.67 eV all of them do, a spread of 0.24 eV. By axis, it is first reached at 1.44 eV across c and 1.67 eV along c. In between, the strongest absorption falls back to 0.84 per μm, at 1.66 eV.", "Up to 8 eV, the mean ε₂, smoothed by 0.1 eV, has peaks of 3.8 at 1.8 eV, 9.3 at 4.7 eV and 9.3 at 5.7 eV.", "With the ions held, the mean permittivity is 5.80 in the static limit, for a long-wave index of 2.41 and a birefringence of 0.075. At 589 nm the mean refractive index is 2.34 (2.37 across c and 2.28 along c), with a birefringence of 0.095. That photon's energy lies above the direct gap, so the index there is the real part of a complex one, and can change fast with the wavelength. The mean index doesn't rise from 656 nm to 486, where it is 2.44 and 2.32, so it has no Abbe number.", "Sunlight (AM1.5G) offers 35.4 mA/cm² above the band gap of 1.32 eV, of which a film 500 nm thick on a mirror, with no reflection at its front, absorbs 28.2 by direct transitions. With only the radiative loss of a perfect absorber with that gap, the film's efficiency would be 26.5%.", "The shift exceeds the gap that it corrects, so the strength of the absorption near the edge is uncertain. r²SCAN+rVV10 misplaces the f levels of Yb, so the transitions from or to them are unreliable.", "The remaining notes are on the crystal's structure and ground state.", "Spin–orbit coupling takes the ground state's density of states at the Fermi level from 0.00 to 2.72 per eV per atom."], "on_the_method": {"known_error": "Our tests don't cover a spectrum that fails its checks."}}, "run_times": {"this_property": ["HSE06 single point with band energies (6 atoms, 64 k-points, bands at 1 k-point): 51 s on 16 vCPUs (Intel Xeon).", "r²SCAN+rVV10 single point with independent-particle optics (6 atoms, 150 k-points, 75-point k-mesh for the optics, 89 bands, k·p interpolation between the k-points): 61 s on 4 vCPUs (Intel Xeon).", "r²SCAN+rVV10 single point with independent-particle optics (6 atoms, 150 k-points, 1 k-point for the optics, 19 empty bands): 44 s on 4 vCPUs (Intel Xeon).", "Together these used 21 vCPU-minutes."]}}